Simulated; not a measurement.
{"formula": "Y2AgAu3", "space_group": "P-3m1", "property": "Mössbauer parameters", "of": {"nucleus": "197Au"}, "method": {"name": "r²SCAN", "program": "dft", "known_error": "Those of linear gold(I) were 11 to 38% too small, and those of square-planar gold(III) up to 1.9 mm/s off, most of all where the measured one is near zero."}, "notes": ["Spin–orbit coupling is left out, which can move the gradients at and beside Au. In our tests it moved some heavy elements' by next to nothing, and Bi's in Bi₂Se₃ by over half.", "The line was fitted to shifts from −1.47 to +2.45 mm/s, so one outside that range may be further off."], "caution": "Some of these results are doubtful; see the notes after them.", "values": {"sites": {"Au1": {"isomer_shift_mm_per_s": null, "quadrupole_splitting_mm_per_s": 1.14, "Vzz_1e21_V_per_m2": 10.8, "asymmetry": 0, "Vzz_axis": "along c (towards a neighbouring Y)"}, "Au2": {"isomer_shift_mm_per_s": null, "quadrupole_splitting_mm_per_s": -0.38, "Vzz_1e21_V_per_m2": -3.58, "asymmetry": 0, "Vzz_axis": "along c (along its bonds to Ag and Y)"}, "Au3": {"isomer_shift_mm_per_s": null, "quadrupole_splitting_mm_per_s": -0.22, "Vzz_1e21_V_per_m2": -2.06, "asymmetry": 0, "Vzz_axis": "along c (along its bonds to Ag and Y)"}}}, "structure": {"cell": {"a": 4.968, "c": 11.934}, "sites": [["Y", "1a", 0, 0, 0], ["Y", "1b", 0, 0, 0.5], ["Y", "2d", "1/3", "2/3", 0.1907], ["Ag", "2d", "1/3", "2/3", 0.6763], ["Au", "2c", 0, 0, 0.2468], ["Au", "2d", "1/3", "2/3", 0.4363], ["Au", "2d", "1/3", "2/3", 0.932]], "relaxed_in": "r²SCAN", "starting_structure": "a calculated one from the Alexandria database"}, "ground_state": {"method": "r²SCAN", "program": "dft", "energy_above_hull_meV_per_atom": 58, "magnetic_order": "none"}, "notes_on_the_results": {"notes": ["The parameters are for atoms at rest. Velocities are for the γ ray of 77.3 keV. The splitting has the sign of eQVzz, for the ground level's tabulated quadrupole moment Q of +547 mb (Stone, IAEA, INDC(NDS)-0833, 2021). A site's number counts its element's sites in the structure's order.", "At Au1 the isomer shift comes out as +6.82 mm/s.", "At Au2 the isomer shift comes out as +5.67 mm/s.", "At Au3 the isomer shift comes out as +5.65 mm/s.", "At Au3, a coarser mesh of k-points changes the quadrupole splitting by 0.02 mm/s.", "By Löwdin's projections in the DFT code, Au1's d orbitals hold 9.63 electrons, and dxy + dx²−y² − (dxz + dyz)/2 − dz² is +0.01, with z along the axis of Vzz; Au2's d orbitals hold 9.66 electrons, and dxy + dx²−y² − (dxz + dyz)/2 − dz² is 0.00, with z along the axis of Vzz; Au3's d orbitals hold 9.61 electrons, and dxy + dx²−y² − (dxz + dyz)/2 − dz² is −0.01, with z along the axis of Vzz. These counts move charge from anions to cations, so they compare only between sites with like neighbours, and to about 0.03 electron. A positive imbalance makes Vzz more positive, but uneven p orbitals, which aren't counted, often outweigh it.", "The isomer shift is against a source in Pt, from the density at the nucleus by a straight line that is fitted to the measured shifts of 12 sites. It misses those by nearly a fifth of their range, so the shift isn't given as a value.", "The remaining notes are on the crystal's structure and ground state.", "The crystal lies 58 meV per atom above another structure of this formula, one from OQMD in space group P4mm."]}, "run_times": {"this_property": ["r²SCAN single point with electric field gradients (12 atoms, 882 k-points): 44 s on 4 vCPUs (Intel Xeon).", "r²SCAN single point with electric field gradients on a coarser k-mesh as a check (12 atoms, 450 k-points): 24 s on 4 vCPUs (Intel Xeon).", "r²SCAN single point (12 atoms, 450 k-points): 32 s on 4 vCPUs (AMD EPYC).", "Together these used 6.7 vCPU-minutes."]}}